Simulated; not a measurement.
{"formula": "C4H2O3", "space_group": "P2_12_12_1", "property": "effective masses", "method": {"name": "r²SCAN+rVV10 without spin–orbit coupling or phonons, as the bare bands' conductivity masses, averaged over each edge's carriers at 300 K", "program": "The DFT code and BoltzTraP2 26.3.1"}, "notes": ["A carrier's mass is the harmonic mean over directions.", "The distance to the next band is the least at one k-point, among the states within 0.1 eV of the edge.", "Coordinates of k are in the reciprocal axes of the conventional cell.", "The remaining notes are on the crystal's structure and ground state.", "In a crystal of molecules, the gap in r²SCAN+rVV10 was typically 35 to 45% narrower than by G₀W₀ in our tests."], "caution": "Some of these results are doubtful; see the notes after them.", "values": {"electron_mass_mₑ": 6.3, "electron_masses_by_direction_mₑ": {"along a": 4.5, "along b": 5.2, "along c": 16}, "electron_density_of_states_mass_mₑ": 8.0, "effective_density_of_conduction_states_at_300_K_per_cm3": 5.7e+20, "conduction_bottom_at": "near k = (0, 0.4, 0)", "distance_to_the_next_conduction_band_eV": 0.0, "hole_mass_mₑ": 4.3, "hole_masses_by_direction_mₑ": {"along c": 1.9, "along a": 10, "along b": 15}, "hole_density_of_states_mass_mₑ": 8.8, "effective_density_of_valence_states_at_300_K_per_cm3": 6.6e+20, "valence_top_at": "Γ", "distance_to_the_next_valence_band_eV": 0.0}, "structure": {"cell": {"a": 5.231, "b": 6.825, "c": 10.91}, "sites": [["C", "4a", 0.0573, 0.0499, 0.4762], ["C", "4a", 0.1222, 0.9403, 0.8359], ["C", "4a", 0.162, 0.1822, 0.2952], ["C", "4a", 0.1841, 0.019, 0.9436], ["H", "4a", 0.0491, 0.4562, 0.7179], ["H", "4a", 0.076, 0.1161, 1.0019], ["O", "4a", 0.0269, 0.6755, 0.1154], ["O", "4a", 0.0751, 0.514, 0.937], ["O", "4a", 0.1332, 0.2759, 0.2034]], "relaxed_in": "r²SCAN+rVV10", "starting_structure": "a measured one from the Crystallography Open Database"}, "ground_state": {"method": "r²SCAN+rVV10", "program": "dft", "energy_above_hull_meV_per_atom": 284, "magnetic_order": "none"}, "notes_on_the_results": {"notes": ["Two bands meet at the valence top.", "The remaining notes are on the crystal's structure and ground state.", "Its volume ends 6% smaller than in the measured structure from which it began. The calculation leaves out thermal and zero-point expansion."], "on_the_method": {"known_error": "We have no test on crystals of molecules or on bands as narrow as its electrons' and holes', whose masses depend strongly on the functional, and whose real carriers often hop as small polarons."}}, "run_times": {"this_property": ["r²SCAN+rVV10 single point with band energies, 6 runs (36 atoms, 36 k-points): from 13 s (bands at 36 k-points) to 84 s (bands at 218 k-points) on 16 vCPUs, summing to 4.9 min.", "BoltzTraP2, band interpolation and Boltzmann transport (36 atoms, 8 bands, 400 irreducible k-points): 4 s on 4 vCPUs (AMD EPYC).", "Together these used 79 vCPU-minutes."]}}